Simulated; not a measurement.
{"formula": "Zr3Cu8", "space_group": "Pnma", "property": "Bader charges", "method": {"name": "r²SCAN, with Bader's analysis of the density", "program": "our DFT code", "known_error": "In our tests on over 100 crystals, our DFT code's and VASP's mean charges of an element differed by 0.01 e in the median, and by about 0.3 e at most, in perchlorates, where our DFT code's match a calculation with all the electrons."}, "notes": ["Sites are numbered by element in the order of the structure's list, and are given only where an element's atoms differ by 0.05 e or more.", "A Bader charge is not an oxidation state: in a salt it's usually smaller, and in an alloy it also counts how the atoms share the space.", "Our own script averages the atoms' charges, and gives any maximum of the density on a bond between two like atoms of a non-metal or metalloid to those atoms.", "Electrons between the atoms, as in an electride, count as an atom's unless the density has a maximum there."], "values": {"mean_charges_e": {"Zr": 1.5, "Cu": -0.56}, "charges_of_unlike_sites_e": {"Zr1": 1.6, "Zr2": 1.45, "Cu1": -0.33, "Cu2": -0.51, "Cu3": -1.05, "Cu4": -0.55, "Cu5": -0.48, "Cu6": -0.54}, "mean_basin_volumes_Å3": {"Zr": 14.3, "Cu": 14.3}}, "structure": {"cell": {"a": 7.824, "b": 8.134, "c": 9.917}, "sites": [["Zr", "4c", 0.0385, 0.25, 0.0477], ["Zr", "8d", 0.0621, 0.5521, 0.6411], ["Cu", "4c", 0.1312, 0.25, 0.7658], ["Cu", "4c", 0.1766, 0.25, 0.5174], ["Cu", "4c", 0.2173, 0.25, 0.2757], ["Cu", "4c", 0.3839, 0.25, 0.8998], ["Cu", "8d", 0.1216, 0.5812, 0.1603], ["Cu", "8d", 0.1994, 0.4998, 0.9071]], "relaxed_in": "r²SCAN", "starting_structure": "a calculated one from the Materials Project"}, "ground_state": {"method": "r²SCAN", "program": "our DFT code", "energy_above_hull_meV_per_atom": 0, "magnetic_order": "none"}, "run_times": {"this_property": ["Our DFT code, r²SCAN single point with Bader charges (44 atoms, 150 k-points): 1.9 min on 16 vCPUs (AMD EPYC)."]}}